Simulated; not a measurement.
{"formula": "MgBeSi2P4", "space_group": "I-4", "property": "effective masses", "method": {"name": "r²SCAN without spin–orbit coupling or phonons, as the bare bands' conductivity masses, averaged over each edge's carriers at 300 K", "program": "The DFT code and BoltzTraP2 26.3.1", "known_error": "In our tests against HSE06 with spin–orbit coupling, r²SCAN's mean masses were 8% off for the electrons of 12 semiconductors and 13% off for the holes of nine, which were mostly too light."}, "notes": ["A carrier's mass is the harmonic mean over directions.", "The distance to the next band is the least at one k-point, among the states within 0.1 eV of the edge.", "Spin–orbit coupling splits a degenerate valence top, and can make the holes' density-of-states mass lighter.", "The remaining notes are on the crystal's structure and ground state.", "The gap in r²SCAN is typically 20 to 30% too narrow, by our tests."], "structure": {"cell": {"a": 5.368, "c": 10.417}, "sites": [["Mg", "2a", 0, 0, 0], ["Be", "2c", 0, 0.5, 0.25], ["Si", "2b", 0, 0, 0.5], ["Si", "2d", 0, 0.5, 0.75], ["P", "8g", 0.2288, 0.2354, 0.3657]], "relaxed_in": "r²SCAN", "starting_structure": "a calculated one from the Open Quantum Materials Database"}, "values": {"electron_mass_mₑ": 0.39, "electron_masses_by_direction_mₑ": {"in the ab plane": 0.32, "along c": 0.7}, "electron_density_of_states_mass_mₑ": 0.41, "effective_density_of_conduction_states_at_300_K_per_cm3": 6.7e+18, "conduction_bottom_at": "Γ", "distance_to_the_next_conduction_band_eV": 0.89, "hole_mass_mₑ": 0.65, "hole_masses_by_direction_mₑ": {"in the ab plane": 0.66, "along c": 0.63}, "hole_density_of_states_mass_mₑ": 2.0, "effective_density_of_valence_states_at_300_K_per_cm3": 6.9e+19, "valence_top_at": "Γ", "distance_to_the_next_valence_band_eV": 0.0}, "ground_state": {"method": "r²SCAN", "program": "dft", "energy_above_hull_meV_per_atom": 54, "magnetic_order": "none"}, "notes_on_the_results": {"notes": ["Two bands meet at the valence top."]}, "run_times": {"this_property": ["r²SCAN single point with band energies, 2 runs (8 atoms, 75 k-points): 9 s (bands at 67 k-points) and 10 s (bands at 102 k-points) on 4 vCPUs (AMD EPYC).", "r²SCAN single point with band energies, 4 runs (8 atoms, 75 k-points): from 7 s (bands at 264 k-points) to 12 s (bands at 320 k-points) on 16 vCPUs (AMD EPYC), summing to 34 s.", "BoltzTraP2, band interpolation and Boltzmann transport (8 atoms, 6 bands, 693 irreducible k-points): 33 s on 4 vCPUs (AMD EPYC).", "Together these used 13 vCPU-minutes."]}}